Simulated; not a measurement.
{"step": "Ru(dmbd)(CO)3* → Ru(CH3C(CH)C(CH2)CH3)(CO)3* + H*", "covered_by": "NH*, 10 in the cell, or 5.9 a nm²", "abbreviations": {"dmbd": "2,3-dimethylbutadiene, C6H10"}, "face": "Ru(10-15)", "about": "Part of a network of reactions for the thermal atomic layer deposition of Ru on itself. The slab was cut from the crystal at rev-vdW-DF2's lattice (a = 2.711, c = 4.276 Å), and is 7.2 Å thick, with its lowest 50% of atoms held. It has narrow (0001) terraces, between steps of both close-packed sorts. In rev-vdW-DF2's tests of this slab with Cl, CO and an adatom, a finer k-mesh than the energies' moved an energy of adsorption by up to 0.01 eV (0.6%), a wider cell (where the site was the same) by 0.01 eV (0.6%), and more held layers by 0.13 eV (7.0%), where the percentages are of those energies' mean size.", "method": "Plane-wave PAW DFT in our DFT code. rev-vdW-DF2 made the structures and vibrations, from starts that learned potentials proposed, and r²SCAN+rVV10, optB88-vdW and RPBE are single points on those structures. optB88-vdW is close kin to rev-vdW-DF2, so their agreement shows little. RPBE has no dispersion, so it binds large fragments too weakly, to the slab and to each other. A star marks what is adsorbed. Energies are electronic, with no zero-point energy unless they say so. PET-MAD ran with D3 dispersion. The slab is Ru100, with its lowest 50 atoms held, in a cell of 1.69 nm² by 27.5 Å, with a dipole correction. Its k-mesh is 2×2 shifted for structures and 2×2 shifted for energies, which are extrapolated from a Gaussian smearing of 0.2 eV. Each energy had a search for lower electronic states. rev-vdW-DF2's also tested for a magnet, and the other methods have spin only where it found one. In a bond or a structure the slab's atoms are marked (s) and the layer's (l), and z is from the slab's highest atom under the layer alone. Atoms count as bonded within 1.22 times the sum of their covalent radii plus 0.1 Å, and hollows of different stacking aren't told apart. Wavenumbers are with the slab held still, so by the reduced mass the stretch of a bond to one of its atoms is too low, by up to about half where that atom is much the lighter. The layer is held still too, so the stretch of a heavy atom's bond to one of its light atoms can be several times too low. The layer's copies are spectators, and whatever the equation names is added to them. Every structure has that same count, which stay whole on the slab but are arranged anew, and its energy is taken against the layer alone, as its own search arranged it, which needn't be the lowest way. What is added can squeeze the spectators into the rest of a small cell, which can cost more than on a wide face at this coverage. Only a metal atom that is added, bare or in a complex, may bond to spectators, and not if one of its ligands is their like. Any other bond to one counts as another species, and so as another step. Whether such a layer would form, or last at a process's temperature, isn't tested here. Each reactant and product is at its lowest found, in a cell of its own with the whole layer. But Ru(dmbd)(CO)3* was sought by landing the free molecule, so a lower form may lie behind a barrier. A path may pass through such a form, and the values still count from the given one.", "the_layer_alone_in_rev-vdW-DF2": {"copies_by_their_bonds": {"N to 3 Ru": 8, "N to 4 Ru": 2}}, "search": "The learned potential PET-MAD began 18 scans and 40 guesses with the bonds half made, tried tops in 112 further arrangements of the spectators, and refined the lowest. A further search put DFT's top on the clean face among the spectators. Another search began from a low pose of Ru(dmbd)(CO)3* that DFT had relaxed. DFT tried only the lowest few paths, and a lower one may exist. Moves between sites, of the spectators too, are taken to be faster than the step.", "known_errors": ["Against 15 barriers of small molecules on Ru, Rh, Ir and NiAl, derived from measurements (three are those of functionals that match molecular beams, one of them RPBE), the mean absolute error was 0.41 eV (46% of the mean size) in rev-vdW-DF2, 0.50 (55%) in r²SCAN+rVV10, 0.35 (39%) in optB88-vdW and 0.16 (18%) in RPBE. On average rev-vdW-DF2 put the 7 from the gas 0.56 eV (77%) too low, the 5 splittings on the surface 0.29 eV (31%) too low and the 3 recombinations 0.28 eV (22%) too high. In rev-vdW-DF2, 29 differences between them of over 0.2 eV (0.87 on average) were 58% off, and 86% had the right sign. So rev-vdW-DF2 missed our pass mark (0.2 eV and 25%, with differences under 50% off and 85% right in sign). RPBE met it. Trends between faces are barely tested. No measured case had a halogen, a precursor or a large ligand, or was on Mo or a silicide.", "In all 26 whole reactions that were checked against tabulated enthalpies (of metal halides, carbonyls and RuO₄), all four methods put the way from the gaseous precursor to the film too far uphill, by a mean 1.6 to 1.9 eV a molecule (47% to 57% of the mean size). Their spread doesn't show this error, and how it's shared among the steps is unknown.", "That check is of clean faces. Among spectators only two values were checked, water's binding among O on Ru and CO's barrier to burning among O on Rh (with 0.44 of a layer, against the measured 0.5), and the mean absolute error was 0.18 eV (20% of the mean size) in rev-vdW-DF2, 0.33 (37%) in r²SCAN+rVV10, 0.18 (21%) in optB88-vdW and 0.27 (30%) in RPBE. These are too few for a pass.", "A lower arrangement may exist. A fragment that is no step's reactant has seldom had such a start.", "Of 161 random states and tops on covered faces, a search twice as long from another seed found one lower by over 0.1 eV for 29 (18%), by 1.12 eV at most, and only a higher one for 25. It found one for 1 of the 2 that had none.", "In 14 random cases with no spin in the narrower cells, VASP's r²SCAN+rVV10 gave the saddles' heights over their two ends within 0.008 eV of this program's on average (1.0% of their mean size), and 0.04 eV at worst."], "outcome": "The top is a saddle that was converged on DFT's forces, with a negative curvature along its mode. DFT relaxations from its two sides gave the structures before and after it. Those could stop at 0.05 eV/Å, so either may be a shelf and no true minimum.", "top_above_the_reactants_eV": {"covered": {"rev-vdW-DF2": 0.97, "r²SCAN+rVV10": 0.99, "optB88-vdW": 1.06, "RPBE": 0.95, "range": "0.11 eV, 11% of their mean size (0.09 eV without RPBE)"}, "clean": {"rev-vdW-DF2": 0.59, "r²SCAN+rVV10": 0.62, "optB88-vdW": 0.63, "RPBE": 0.6}}, "top_above_the_free_molecule_eV": {"covered": {"rev-vdW-DF2": -2.22, "r²SCAN+rVV10": -2.77, "optB88-vdW": -2.12, "RPBE": 0.59, "range": "3.36 eV, 175% of their mean size (0.65 eV without RPBE)", "signs": "differ, but only by RPBE's"}, "clean": {"rev-vdW-DF2": -4.25, "r²SCAN+rVV10": -4.98, "optB88-vdW": -4.04, "RPBE": -1.29}}, "rise_of_the_top_from_the_clean_face_eV": {"rev-vdW-DF2": 2.03, "r²SCAN+rVV10": 2.21, "optB88-vdW": 1.92, "RPBE": 1.88, "range": "0.33 eV, 16% of their mean size (0.29 eV without RPBE)", "signs": "agree"}, "entrance": "PET-MAD pressed the molecule through the layer onto the slab and lifted it off in several ways, and DFT relaxed only the highest point of the lowest one or two, with the height of its centre held and springs that keep its bonds from stretching far, which can raise it. A point whose layer then moved by over 0.8 Å is passed over, so the easiest way in may be lower. It lay 4.5 Å from the slab, and at -0.19 eV against the free molecule in rev-vdW-DF2. So no clear barrier over the gas was seen, but the potential may hide one further in.", "rates": {"about": "By transition-state theory, at kT/h over the highest in free energy of the top and the two sides, with no tunnelling, diffusion or count of equivalent paths. Where two fragments meet, a constant is per site, and is to be multiplied by both coverages. The adsorbate's atoms vibrate harmonically on a rigid slab, with imaginary modes and those under 50 cm⁻¹ raised to that, which understates the entropy of what is loosely bound. They leave out the layer's own vibrations and the entropy of its arrangements. The products apart have no energy here, so no rise to them is counted.", "°C": [200, 300, 400], "forward": {"rev-vdW-DF2_zero_point_change_to_the_top_eV": -0.17, "rev-vdW-DF2_prefactor_over_the_top_at_300_°C_per_s": "6.6e+12", "log10_rate_constant_per_s": {"rev-vdW-DF2": [4.3, 5.8, 6.9], "r²SCAN+rVV10": [4.0, 5.6, 6.8], "optB88-vdW": [3.3, 5.0, 6.2], "RPBE": [4.5, 6.0, 7.1], "range": [1.2, 1.0, 0.9], "range_without_RPBE": [1.0, 0.8, 0.7]}}, "from_the_gas": {"about": "Of an ideal gas that is trapped at every collision, and then either leaves or takes this step, on 15 sites a nm². It assumes a free way to where the path begins, which may be a ready hole in the layer, so the real chance may be orders of magnitude lower.", "collisions_per_site_and_s_at_10_Pa": [4900.0, 4500.0, 4100.0], "log10_chance_per_collision_if_the_way_in_is_free": {"rev-vdW-DF2": [0.0, 0.0, 0.0], "r²SCAN+rVV10": [0.0, 0.0, 0.0], "optB88-vdW": [0.0, 0.0, 0.0], "RPBE": [-12.7, -11.8, -11.2], "range": [12.7, 11.8, 11.2], "range_without_RPBE": [0.0, 0.0, 0.0]}}}, "in_rev-vdW-DF2": {"apart": {"Ru(dmbd)(CO)3*": "Ru to 5 Ru; C to 1 Ru (×4); C to 3 Ru; O to 1 Ru"}, "along_the_path": {"before": {"eV_against_the_top_on_the_structures_mesh": -0.96, "parting_C2–H4_Å": 1.09, "bonded": "Ru to 5 Ru; C to 1 Ru (×4); C to 3 Ru; O to 1 Ru"}, "top": {"eV_against_the_top_on_the_structures_mesh": 0.0, "parting_C2–H4_Å": 1.53, "bonded": "Ru to 5 Ru; C to 2 Ru; H to 1 Ru; C to 1 Ru (×2); C to 3 Ru; O to 1 Ru"}, "after": {"eV_against_the_top_on_the_structures_mesh": -0.25, "parting_C2–H4_Å": 2.29, "bonded": "Ru to 5 Ru; C to 2 Ru (×2); H to 2 Ru; C to 1 Ru (×2); O to 1 Ru"}}, "at_the_top": {"bonds_to_the_slab_Å": {"Ru1–Ru(s)": [2.72, 2.74, 2.75, 2.87, 2.91], "C2–Ru(s)": [2.04, 2.17], "H4–Ru(s)": [1.67], "C5–Ru(s)": [2.29], "C18–Ru(s)": [2.0], "C22–Ru(s)": [2.16, 2.25, 2.28], "O23–Ru(s)": [2.21]}, "own_bonds_Å": {"C2–C5": 1.46, "C5–C6": 1.51, "C5–C10": 1.44, "Ru1–C11": 2.3, "C10–C11": 1.43, "C10–C14": 1.5, "Ru1–C18": 2.1, "C18–O19": 1.19, "Ru1–C20": 1.86, "C20–O21": 1.17, "Ru1–C22": 2.03, "C22–O23": 1.26}, "bader_charge_e": -1.22, "bader_charges_e": {"Ru1": 0.53, "C2": -0.3, "C5": -0.09, "C6": 0.02, "C10": -0.02, "C11": -0.13, "C14": 0.02, "C18": 0.71, "O19": -1.14, "C20": 0.87, "O21": -1.15, "C22": 0.36, "O23": -1.09}, "work_function_eV": {"the_layer_alone": 3.76, "with_it": 3.9}, "wavenumbers_cm-1": "711i 48 70 78 103 121 135 149 154 167 177 183 209 222 239 250 285 287 344 359 373 380 401 428 439 455 459 472 487 498 508 560 565 627 654 731 765 899 912 959 980 984 1004 1012 1070 1153 1209 1306 1340 1347 1358 1388 1415 1418 1434 1450 1458 1714 1780 1894 2885 2916 2922 2959 2982 3000 3007 3057 3084", "to_the_nearest_spectators_Å": ["O21–H(l) 2.45", "C18–N(l) 2.61", "C20–N(l) 2.82"], "structure_Å": "Ru1 0.00 0.00 0.87; C2 3.01 -1.87 1.39; H3 2.30 -2.53 1.91; H4 1.72 -1.41 0.71; C5 3.40 -0.61 2.02; C6 4.84 -0.23 2.25; H7 5.15 -0.50 3.28; H8 5.51 -0.76 1.56; H9 5.03 0.84 2.12; C10 2.37 0.11 2.72; C11 1.04 -0.39 2.89; H12 0.92 -1.48 2.92; H13 0.45 0.12 3.65; C14 2.74 1.40 3.40; H15 3.33 2.06 2.74; H16 3.38 1.17 4.28; H17 1.86 1.94 3.76; C18 0.27 1.98 1.52; O19 -0.07 2.66 2.43; C20 -1.55 0.35 1.84; O21 -2.42 0.66 2.56; C22 -0.19 -2.00 0.54; O23 -0.06 -3.06 1.18; Ru(s) -0.61 0.98 -1.62; Ru(s) 0.66 -1.46 -1.51; Ru(s) -1.95 -1.34 -0.54; Ru(s) 1.39 2.11 -0.13; Ru(s) 2.71 -0.36 -0.14; Ru(s) 4.01 -2.72 -0.17; Ru(s) -0.59 -3.73 -0.86; H(l) -4.80 0.20 2.19; N(l) 1.90 3.84 0.72; N(l) -3.01 -1.95 1.11"}}, "doubts": ["Some of these results are doubtful; see the notes after them."], "notes_on_the_results": {"doubts": ["In rev-vdW-DF2 3 of 8 starts of Ru(dmbd)(CO)3* didn't stay as they were. The lowest of those became Ru(dmbd)(CO)2* + CO*, 0.38 eV above the given state, which may be short-lived.", "On PET-MAD 18 of 112 starts of Ru(dmbd)(CO)3* on the clean face broke up, so it may split as it lands. Its state is only the lowest that stayed whole."]}, "run_times": ["a search for a fragment's layers with the learned potential PET-MAD (170 atoms): 4,888 s on 16 vCPUs (AMD EPYC).", "anneals by molecular dynamics, and relaxations with a learned potential, and not DFT (120 atoms): 128 s on one shared H100.", "relaxations with a learned potential, and not DFT (120 atoms): 1 s on one shared H100.", "rev-vdW-DF2 relaxation of a slab in our DFT code, 5 runs (120 atoms): 234 to 548 s each on 16 vCPUs (AMD EPYC, Intel Xeon).", "rev-vdW-DF2 single point on a slab in our DFT code, with a search for lower electronic states, 4 runs (120 to 143 atoms): 82 to 969 s each on 16 vCPUs (AMD EPYC, Intel Xeon).", "a search for a fragment's poses with the learned potential PET-MAD (123 atoms): 3,363 s on 16 vCPUs (Intel Xeon).", "a search for a step's saddles with the learned potential PET-MAD, 4 runs (123 to 143 atoms): 1,803 to 3,739 s each on 16 vCPUs (AMD EPYC, Intel Xeon).", "a search for a fragment's poses among spectators with the learned potential PET-MAD (143 atoms): 1,354 s on 16 vCPUs (AMD EPYC).", "rev-vdW-DF2 search for a saddle and its ends in our DFT code, with the learned potential PET-MAD choosing the steps, 3 runs (143 atoms): 5,340 to 8,653 s each on 16 vCPUs (AMD EPYC, Intel Xeon).", "r²SCAN+rVV10 single point on a slab in our DFT code, with a search for lower electronic states, 2 runs (120 to 143 atoms): 334 to 694 s each on 16 vCPUs (AMD EPYC, Intel Xeon).", "optB88-vdW single point on a slab in our DFT code, with a search for lower electronic states, 2 runs (120 to 143 atoms): 61 to 159 s each on 16 vCPUs (AMD EPYC, Intel Xeon).", "RPBE single point on a slab in our DFT code, with a search for lower electronic states, 2 runs (120 to 143 atoms): 97 to 158 s each on 16 vCPUs (AMD EPYC, Intel Xeon).", "rev-vdW-DF2 relaxation of a held top in our DFT code, with the learned potential PET-MAD choosing the steps (143 atoms): 275 s on 16 vCPUs (AMD EPYC).", "rev-vdW-DF2 force constants of an adsorbate by finite differences in our DFT code, 4 runs (143 atoms): 2,190 to 3,642 s each on 16 vCPUs (Intel Xeon)."]}